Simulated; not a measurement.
{"material": "amorphous Hf₀.₆Ta₀.₄O₂.₂ on GaN", "family": "amorphous insulators on GaN and silicon carbide", "design": {"channel": "GaN", "host": "Hf", "guest": "Ta", "share": 0.4, "nitrogen": 0}, "what": "one periodic stack of amorphous Hf₀.₆Ta₀.₄O₂.₂ and GaN(0001), with two interfaces", "formula": "Ga120Hf18Ta12H18N120O75", "method": "Quenched from the melt with the learned potential PET-MAD, and partly relaxed in r²SCAN with the channel's inner planes held. The barriers use this stack's line-up, HSE06 edges for the channel, and dielectric-dependent PBE0 edges for the vibrating glass. The channel is two mirrored halves, whose backs are capped with hydrogen and face each other across a gap.", "check_against_measurements": {"summary": "Barriers for holes were compared with 18 photoemission values from three groups, mostly of simple oxides on GaN. A change of insulator within one group's values was 0.63 eV off, against 1.03 eV for predicting no change, but among the metal oxides alone it was hardly better than predicting no change. Barriers for electrons failed the same check (1.6 eV off, no better than no change), and oxynitrides, the interface's own dipole and the other properties are unchecked.", "properties": {"barrier for holes": {"bar": "missed, with an error in a change of 0.63 eV, where 0.5 was allowed and predicting no change gives 1.03", "least_change_taken_as_resolved": "0.65 eV"}}, "failed": {"barrier for electrons": "an error in a change of 1.63 eV, against a bar of 0.50 and 1.60 for predicting no change"}}, "known_limit": "Against 12 measured cases on GaN and SiC, ten of this method's conduction edges were within about 0.8 eV, as often high as low. MgO's was about 3 eV too low, and that of an oxide of Al and Ti 1.5 eV too high. So a change in the barrier for electrons between insulators was no better than predicting none.", "caveats": ["By our own rule, a cell is partly crystallised if its cations' strongest Bragg peak is over half a perfect crystal's. Glassy ones have 0.15 to 0.4 of it, and some lie between.", "The hybrid's gaps of these glasses can miss those of real films by about 2 eV either way. Silica's is 9.9 eV against a measured 8.9 (Afanas'ev and Stesmans, 2000), and MgO's barriers on GaN are 2.3 eV for holes and 0.1 for electrons, against a measured 1.2 and 2.8 (Supardan and colleagues, 2019)."], "against_photoemission": "This very pair wasn't compared. In the check's HfO₂ on GaN, the barrier for holes is 0.31 eV above the median of 2 series of measurements (whose values span 1.3 eV). This design may miss by another amount.", "quench_ps": 13.8, "partly_crystallised": false, "strongest_bragg_peak_of_the_cations": 0.346, "barriers_ev": {"electrons": 1.739, "holes": 1.017}, "r2scan_gap_at_one_k_point_ev": 2.062, "largest_force_left_ev_angstrom": 0.026, "structure_from_learned_potential": {"lattice_angstrom": [[9.567, 5.524, 0.0], [-9.567, 5.524, 0.0], [0.0, 0.0, 44.446]], "sites_fractional": [["Ga", 0.9973, 0.5008, 0.628], ["Ga", 0.1631, 0.8296, 0.6317], ["Ga", 0.0005, 0.0001, 0.6309], ["Ga", 0.167, 0.3294, 0.6313], ["Ga", 0.3288, 0.6634, 0.631], ["Ga", 0.3339, 0.1646, 0.6273], ["Ga", 0.5018, 0.5079, 0.6332], ["Ga", 0.6696, 0.8347, 0.6332], ["Ga", 0.5014, 0.9988, 0.6236], ["Ga", 0.6707, 0.3351, 0.6347], ["Ga", 0.8307, 0.6671, 0.6321], ["Ga", 0.8398, 0.1692, 0.6301], ["N", 0.1661, 0.6676, 0.6155], ["N", 0.3325, 0.9938, 0.6156], ["N", 0.1657, 0.1638, 0.6151], ["N", 0.3323, 0.4988, 0.6175], ["N", 0.5003, 0.8302, 0.6177], ["N", 0.5038, 0.3376, 0.6192], ["N", 0.6668, 0.6701, 0.6167], ["N", 0.8334, 0.9997, 0.6167], ["N", 0.6689, 0.1673, 0.6171], ["N", 0.8286, 0.5002, 0.6165], ["N", 1.0, 0.8336, 0.617], ["N", 0.0039, 0.3353, 0.6159], ["Ga", 0.1668, 0.6672, 0.5723], ["Ga", 0.3313, 0.9982, 0.5715], ["Ga", 0.1653, 0.1661, 0.5721], ["Ga", 0.3333, 0.4993, 0.5734], ["Ga", 0.5005, 0.8308, 0.5725], ["Ga", 0.5021, 0.3358, 0.5738], ["Ga", 0.667, 0.6672, 0.5733], ["Ga", 0.8333, 0.9993, 0.573], ["Ga", 0.6689, 0.1691, 0.5723], ["Ga", 0.8322, 0.5005, 0.5729], ["Ga", 0.9996, 0.8331, 0.5732], ["Ga", 0.0014, 0.3337, 0.5724], ["N", 0.0, 0.5, 0.5584], ["N", 0.1667, 0.8333, 0.5584], ["N", 0.0, 0.0, 0.5584], ["N", 0.1667, 0.3333, 0.5584], ["N", 0.3333, 0.6667, 0.5584], ["N", 0.3333, 0.1667, 0.5584], ["N", 0.5, 0.5, 0.5584], ["N", 0.6667, 0.8333, 0.5584], ["N", 0.5, 0.0, 0.5584], ["N", 0.6667, 0.3333, 0.5584], ["N", 0.8333, 0.6667, 0.5584], ["N", 0.8333, 0.1667, 0.5584], ["Ga", 0.0, 0.5, 0.5144], ["Ga", 0.1667, 0.8333, 0.5144], ["Ga", 0.0, 0.0, 0.5144], ["Ga", 0.1667, 0.3333, 0.5144], ["Ga", 0.3333, 0.6667, 0.5144], ["Ga", 0.3333, 0.1667, 0.5144], ["Ga", 0.5, 0.5, 0.5144], ["Ga", 0.6667, 0.8333, 0.5144], ["Ga", 0.5, 0.0, 0.5144], ["Ga", 0.6667, 0.3333, 0.5144], ["Ga", 0.8333, 0.6667, 0.5144], ["Ga", 0.8333, 0.1667, 0.5144], ["N", 0.1667, 0.6667, 0.5], ["N", 0.3333, 1.0, 0.5], ["N", 0.1667, 0.1667, 0.5], ["N", 0.3333, 0.5, 0.5], ["N", 0.5, 0.8333, 0.5], ["N", 0.5, 0.3333, 0.5], ["N", 0.6667, 0.6667, 0.5], ["N", 0.8333, 1.0, 0.5], ["N", 0.6667, 0.1667, 0.5], ["N", 0.8333, 0.5, 0.5], ["N", 0.0, 0.8333, 0.5], ["N", 1.0, 0.3333, 0.5], ["Ga", 0.1667, 0.6667, 0.456], ["Ga", 0.3333, 1.0, 0.456], ["Ga", 0.1667, 0.1667, 0.456], ["Ga", 0.3333, 0.5, 0.456], ["Ga", 0.5, 0.8333, 0.456], ["Ga", 0.5, 0.3333, 0.456], ["Ga", 0.6667, 0.6667, 0.456], ["Ga", 0.8333, 1.0, 0.456], ["Ga", 0.6667, 0.1667, 0.456], ["Ga", 0.8333, 0.5, 0.456], ["Ga", 0.0, 0.8333, 0.456], ["Ga", 1.0, 0.3333, 0.456], ["N", 0.0, 0.5, 0.4416], ["N", 0.1667, 0.8333, 0.4416], ["N", 0.0, 0.0, 0.4416], ["N", 0.1667, 0.3333, 0.4416], ["N", 0.3333, 0.6667, 0.4416], ["N", 0.3333, 0.1667, 0.4416], ["N", 0.5, 0.5, 0.4416], ["N", 0.6667, 0.8333, 0.4416], ["N", 0.5, 0.0, 0.4416], ["N", 0.6667, 0.3333, 0.4416], ["N", 0.8333, 0.6667, 0.4416], ["N", 0.8333, 0.1667, 0.4416], ["Ga", 0.0, 0.5, 0.3975], ["Ga", 0.1667, 0.8333, 0.3975], ["Ga", 0.0, 0.0, 0.3975], ["Ga", 0.1667, 0.3333, 0.3975], ["Ga", 0.3333, 0.6667, 0.3975], ["Ga", 0.3333, 0.1667, 0.3975], ["Ga", 0.5, 0.5, 0.3975], ["Ga", 0.6667, 0.8333, 0.3975], ["Ga", 0.5, 0.0, 0.3975], ["Ga", 0.6667, 0.3333, 0.3975], ["Ga", 0.8333, 0.6667, 0.3975], ["Ga", 0.8333, 0.1667, 0.3975], ["N", 0.1667, 0.6667, 0.3831], ["N", 0.3333, 1.0, 0.3831], ["N", 0.1667, 0.1667, 0.3831], ["N", 0.3333, 0.5, 0.3831], ["N", 0.5, 0.8333, 0.3831], ["N", 0.5, 0.3333, 0.3831], ["N", 0.6667, 0.6667, 0.3831], ["N", 0.8333, 1.0, 0.3831], ["N", 0.6667, 0.1667, 0.3831], ["N", 0.8333, 0.5, 0.3831], ["N", 0.0, 0.8333, 0.3831], ["N", 1.0, 0.3333, 0.3831], ["H", 0.3333, 1.0, 0.3602], ["H", 0.1667, 0.1667, 0.3602], ["H", 0.3333, 0.5, 0.3602], ["H", 0.5, 0.8333, 0.3602], ["H", 0.6667, 0.6667, 0.3602], ["H", 0.6667, 0.1667, 0.3602], ["H", 0.8333, 0.5, 0.3602], ["H", 0.0, 0.8333, 0.3602], ["H", 1.0, 0.3333, 0.3602], ["Ga", 0.0004, 0.5087, 0.0001], ["Ga", 0.1678, 0.8403, 0.001], ["Ga", 1.0, 0.0068, 0.0018], ["Ga", 0.1712, 0.3469, 0.9986], ["Ga", 0.3348, 0.682, 0.0002], ["Ga", 0.3329, 0.1721, 0.9997], ["Ga", 0.5026, 0.5085, 0.9995], ["Ga", 0.67, 0.8419, 0.0009], ["Ga", 0.5055, 0.0158, 0.9986], ["Ga", 0.6706, 0.3436, 0.0004], ["Ga", 0.8349, 0.6779, 0.0009], ["Ga", 0.8363, 0.1756, 0.9982], ["N", 0.1668, 0.6733, 0.0148], ["N", 0.3356, 0.0068, 0.0144], ["N", 0.1684, 0.1783, 0.014], ["N", 0.3366, 0.5129, 0.0139], ["N", 0.5029, 0.8462, 0.0135], ["N", 0.5, 0.3392, 0.0135], ["N", 0.6667, 0.6725, 0.0152], ["N", 0.8356, 0.0107, 0.0148], ["N", 0.6725, 0.1774, 0.0145], ["N", 0.8359, 0.5103, 0.015], ["N", 0.0025, 0.8403, 0.0156], ["N", 0.0027, 0.342, 0.0138], ["Ga", 0.1666, 0.6671, 0.0585], ["Ga", 0.3342, 0.001, 0.0582], ["Ga", 0.1672, 0.1687, 0.058], ["Ga", 0.3336, 0.5015, 0.0579], ["Ga", 0.5005, 0.8354, 0.0579], ["Ga", 0.5, 0.334, 0.0579], ["Ga", 0.6665, 0.667, 0.0586], ["Ga", 0.8337, 0.0019, 0.0584], ["Ga", 0.6679, 0.1678, 0.058], ["Ga", 0.8339, 0.5012, 0.0585], ["Ga", 0.0003, 0.8337, 0.0589], ["Ga", 0.0003, 0.3339, 0.0577], ["N", 0.0, 0.5, 0.0728], ["N", 0.1667, 0.8333, 0.0728], ["N", 0.0, 0.0, 0.0728], ["N", 0.1667, 0.3333, 0.0728], ["N", 0.3333, 0.6667, 0.0728], ["N", 0.3333, 0.1667, 0.0728], ["N", 0.5, 0.5, 0.0728], ["N", 0.6667, 0.8333, 0.0728], ["N", 0.5, 0.0, 0.0728], ["N", 0.6667, 0.3333, 0.0728], ["N", 0.8333, 0.6667, 0.0728], ["N", 0.8333, 0.1667, 0.0728], ["Ga", 0.0, 0.5, 0.1169], ["Ga", 0.1667, 0.8333, 0.1169], ["Ga", 0.0, 0.0, 0.1169], ["Ga", 0.1667, 0.3333, 0.1169], ["Ga", 0.3333, 0.6667, 0.1169], ["Ga", 0.3333, 0.1667, 0.1169], ["Ga", 0.5, 0.5, 0.1169], ["Ga", 0.6667, 0.8333, 0.1169], ["Ga", 0.5, 0.0, 0.1169], ["Ga", 0.6667, 0.3333, 0.1169], ["Ga", 0.8333, 0.6667, 0.1169], ["Ga", 0.8333, 0.1667, 0.1169], ["N", 0.1667, 0.6667, 0.1313], ["N", 0.3333, 1.0, 0.1313], ["N", 0.1667, 0.1667, 0.1313], ["N", 0.3333, 0.5, 0.1313], ["N", 0.5, 0.8333, 0.1313], ["N", 0.5, 0.3333, 0.1313], ["N", 0.6667, 0.6667, 0.1313], ["N", 0.8333, 1.0, 0.1313], ["N", 0.6667, 0.1667, 0.1313], ["N", 0.8333, 0.5, 0.1313], ["N", 0.0, 0.8333, 0.1313], ["N", 1.0, 0.3333, 0.1313], ["Ga", 0.1667, 0.6667, 0.1753], ["Ga", 0.3333, 1.0, 0.1753], ["Ga", 0.1667, 0.1667, 0.1753], ["Ga", 0.3333, 0.5, 0.1753], ["Ga", 0.5, 0.8333, 0.1753], ["Ga", 0.5, 0.3333, 0.1753], ["Ga", 0.6667, 0.6667, 0.1753], ["Ga", 0.8333, 1.0, 0.1753], ["Ga", 0.6667, 0.1667, 0.1753], ["Ga", 0.8333, 0.5, 0.1753], ["Ga", 0.0, 0.8333, 0.1753], ["Ga", 1.0, 0.3333, 0.1753], ["N", 0.0, 0.5, 0.1897], ["N", 0.1667, 0.8333, 0.1897], ["N", 0.0, 0.0, 0.1897], ["N", 0.1667, 0.3333, 0.1897], ["N", 0.3333, 0.6667, 0.1897], ["N", 0.3333, 0.1667, 0.1897], ["N", 0.5, 0.5, 0.1897], ["N", 0.6667, 0.8333, 0.1897], ["N", 0.5, 0.0, 0.1897], ["N", 0.6667, 0.3333, 0.1897], ["N", 0.8333, 0.6667, 0.1897], ["N", 0.8333, 0.1667, 0.1897], ["Ga", 0.0, 0.5, 0.2337], ["Ga", 0.1667, 0.8333, 0.2337], ["Ga", 0.0, 0.0, 0.2337], ["Ga", 0.1667, 0.3333, 0.2337], ["Ga", 0.3333, 0.6667, 0.2337], ["Ga", 0.3333, 0.1667, 0.2337], ["Ga", 0.5, 0.5, 0.2337], ["Ga", 0.6667, 0.8333, 0.2337], ["Ga", 0.5, 0.0, 0.2337], ["Ga", 0.6667, 0.3333, 0.2337], ["Ga", 0.8333, 0.6667, 0.2337], ["Ga", 0.8333, 0.1667, 0.2337], ["N", 0.1667, 0.6667, 0.2481], ["N", 0.3333, 1.0, 0.2481], ["N", 0.1667, 0.1667, 0.2481], ["N", 0.3333, 0.5, 0.2481], ["N", 0.5, 0.8333, 0.2481], ["N", 0.5, 0.3333, 0.2481], ["N", 0.6667, 0.6667, 0.2481], ["N", 0.8333, 1.0, 0.2481], ["N", 0.6667, 0.1667, 0.2481], ["N", 0.8333, 0.5, 0.2481], ["N", 0.0, 0.8333, 0.2481], ["N", 1.0, 0.3333, 0.2481], ["H", 0.3333, 1.0, 0.2711], ["H", 0.1667, 0.1667, 0.2711], ["H", 0.3333, 0.5, 0.2711], ["H", 0.5, 0.8333, 0.2711], ["H", 0.6667, 0.6667, 0.2711], ["H", 0.6667, 0.1667, 0.2711], ["H", 0.8333, 0.5, 0.2711], ["H", 0.0, 0.8333, 0.2711], ["H", 1.0, 0.3333, 0.2711], ["O", 0.7786, 0.9505, 0.9013], ["O", 0.1907, 0.1808, 0.8067], ["Hf", 0.0443, 0.8173, 0.8756], ["O", 0.591, 0.5447, 0.7317], ["O", 0.8489, 0.353, 0.7438], ["O", 0.3652, 0.811, 0.8966], ["O", 0.5282, 0.0763, 0.959], ["O", 0.826, 0.3598, 0.9131], ["Ta", 0.6372, 0.2049, 0.9289], ["O", 0.9113, 0.7102, 0.8443], ["O", 0.4198, 0.4814, 0.7932], ["O", 0.1797, 0.5559, 0.9135], ["O", 0.2422, 0.5669, 0.777], ["Ta", 0.6156, 0.6838, 0.7051], ["O", 0.8319, 0.0914, 0.848], ["O", 0.9594, 0.5932, 0.7862], ["O", 0.7524, 0.1147, 0.7206], ["O", 0.1727, 0.8428, 0.9591], ["O", 0.9511, 0.8731, 0.9068], ["O", 0.0653, 0.0122, 0.8567], ["O", 0.5609, 0.5243, 0.85], ["O", 0.0181, 0.3369, 0.78], ["O", 0.6937, 0.371, 0.9593], ["Ta", 0.5529, 0.6428, 0.8212], ["Hf", 0.202, 0.4926, 0.8697], ["O", 0.0732, 0.4557, 0.7146], ["O", 0.2251, 0.9108, 0.8478], ["O", 0.3803, 0.6472, 0.8436], ["O", 0.0244, 0.669, 0.9082], ["O", 0.8337, 0.0116, 0.7892], ["Ta", 0.2152, 0.753, 0.9258], ["O", 0.5469, 0.7156, 0.9108], ["O", 0.3286, 0.136, 0.7611], ["Hf", 0.8365, 0.5353, 0.9327], ["O", 0.1824, 0.2903, 0.671], ["O", 0.7024, 0.3187, 0.6742], ["O", 0.2363, 0.707, 0.7343], ["O", 0.662, 0.8172, 0.8445], ["O", 0.1518, 0.6381, 0.8549], ["Hf", 0.123, 0.0793, 0.7631], ["O", 0.6805, 0.8637, 0.6748], ["O", 0.2982, 0.1461, 0.959], ["O", 0.8199, 0.6863, 0.6728], ["O", 0.8506, 0.2061, 0.9568], ["Ta", 0.7049, 0.9857, 0.8189], ["Ta", 0.2571, 0.1111, 0.8379], ["O", 0.9735, 0.1122, 0.7375], ["Ta", 0.211, 0.3924, 0.7931], ["O", 0.0004, 0.002, 0.6734], ["O", 0.5356, 0.2717, 0.908], ["O", 0.2292, 0.3051, 0.7573], ["O", 0.8107, 0.8265, 0.7189], ["O", 0.0319, 0.2994, 0.8906], ["Hf", 0.45, 0.37, 0.754], ["O", 0.5022, 0.7342, 0.7284], ["O", 0.3285, 0.71, 0.9571], ["O", 0.9883, 0.4988, 0.6691], ["O", 0.5168, 0.5718, 0.6723], ["Hf", 0.0025, 0.3605, 0.9329], ["O", 0.1792, 0.3924, 0.9573], ["O", 0.0319, 0.8992, 0.7838], ["O", 0.6886, 0.8452, 0.961], ["O", 0.305, 0.1075, 0.6666], ["O", 0.7008, 0.666, 0.7968], ["Hf", 0.9636, 0.0863, 0.883], ["O", 0.6759, 0.1176, 0.793], ["Hf", 0.3673, 0.5652, 0.9355], ["O", 0.3464, 0.46, 0.896], ["O", 0.4867, 0.5186, 0.9585], ["Hf", 0.7494, 0.7783, 0.9281], ["Hf", 0.974, 0.8006, 0.7013], ["O", 0.1613, 0.3735, 0.8339], ["Ta", 0.2196, 0.1672, 0.6927], ["O", 0.9978, 0.5223, 0.958], ["Hf", 0.0403, 0.5215, 0.7576], ["Hf", 0.5064, 0.4225, 0.8888], ["Ta", 0.406, 0.7743, 0.7609], ["Hf", 0.4915, 0.1243, 0.7788], ["O", 0.2163, 0.9246, 0.9076], ["O", 0.5393, 0.791, 0.7921], ["O", 0.516, 0.9355, 0.8444], ["Ta", 0.1492, 0.0205, 0.9359], ["O", 0.4116, 0.1182, 0.8181], ["O", 0.3554, 0.2536, 0.8634], ["O", 0.9983, 0.98, 0.9612], ["O", 0.1268, 0.7925, 0.6732], ["O", 0.4671, 0.9577, 0.7528], ["Hf", 0.5779, 0.8865, 0.886], ["Ta", 0.1456, 0.6371, 0.6955], ["O", 0.8771, 0.183, 0.671], ["O", 0.2964, 0.6686, 0.6714], ["Hf", 0.9001, 0.7184, 0.8012], ["O", 0.5871, 0.3212, 0.7682], ["O", 0.1322, 0.1446, 0.9108], ["Ta", 0.316, 0.7979, 0.8392], ["O", 0.3773, 0.295, 0.7124], ["O", 0.8291, 0.6812, 0.9591], ["O", 0.6252, 0.072, 0.9014], ["Hf", 0.8534, 0.3247, 0.698], ["O", 0.3063, 0.8067, 0.7985], ["Hf", 0.8456, 0.0188, 0.6997], ["O", 0.9917, 0.6506, 0.7216], ["O", 0.6994, 0.571, 0.9077], ["O", 0.1267, 0.0016, 0.7202], ["Hf", 0.8432, 0.1717, 0.7619]]}, "structure_after_r2scan": {"lattice_angstrom": [[9.567, 5.524, 0.0], [-9.567, 5.524, 0.0], [0.0, 0.0, 44.446]], "sites_fractional": [["Ga", 0.9958, 0.4967, 0.6287], ["Ga", 0.1613, 0.8254, 0.6319], ["Ga", 0.999, 0.9964, 0.6312], ["Ga", 0.166, 0.3257, 0.632], ["Ga", 0.3267, 0.6601, 0.6317], ["Ga", 0.331, 0.16, 0.6276], ["Ga", 0.4994, 0.5016, 0.6328], ["Ga", 0.6668, 0.8296, 0.6333], ["Ga", 0.5001, 0.9962, 0.6242], ["Ga", 0.6696, 0.3307, 0.6355], ["Ga", 0.827, 0.6622, 0.6324], ["Ga", 0.838, 0.1645, 0.6305], ["N", 0.164, 0.6634, 0.6157], ["N", 0.3308, 0.9901, 0.6156], ["N", 0.1639, 0.1607, 0.6151], ["N", 0.3305, 0.4956, 0.6176], ["N", 0.4982, 0.827, 0.6179], ["N", 0.5019, 0.3319, 0.6193], ["N", 0.6643, 0.6657, 0.6166], ["N", 0.8314, 0.9953, 0.6169], ["N", 0.6682, 0.1642, 0.6173], ["N", 0.8273, 0.4966, 0.6169], ["N", 0.9973, 0.8291, 0.6173], ["N", 0.0024, 0.3312, 0.6164], ["Ga", 0.1665, 0.6666, 0.5726], ["Ga", 0.3313, 0.9979, 0.5716], ["Ga", 0.1651, 0.1661, 0.5722], ["Ga", 0.3328, 0.4989, 0.5736], ["Ga", 0.5001, 0.8304, 0.5727], ["Ga", 0.502, 0.3349, 0.574], ["Ga", 0.6668, 0.6668, 0.5733], ["Ga", 0.8331, 0.9989, 0.5732], ["Ga", 0.6688, 0.1688, 0.5726], ["Ga", 0.832, 0.5001, 0.5733], ["Ga", 0.9992, 0.8326, 0.5734], ["Ga", 0.0013, 0.3334, 0.5728], ["N", 0.0, 0.5, 0.5584], ["N", 0.1667, 0.8333, 0.5584], ["N", 0.0, 0.0, 0.5584], ["N", 0.1667, 0.3333, 0.5584], ["N", 0.3333, 0.6667, 0.5584], ["N", 0.3333, 0.1667, 0.5584], ["N", 0.5, 0.5, 0.5584], ["N", 0.6667, 0.8333, 0.5584], ["N", 0.5, 0.0, 0.5584], ["N", 0.6667, 0.3333, 0.5584], ["N", 0.8333, 0.6667, 0.5584], ["N", 0.8333, 0.1667, 0.5584], ["Ga", 0.0, 0.5, 0.5144], ["Ga", 0.1667, 0.8333, 0.5144], ["Ga", 0.0, 0.0, 0.5144], ["Ga", 0.1667, 0.3333, 0.5144], ["Ga", 0.3333, 0.6667, 0.5144], ["Ga", 0.3333, 0.1667, 0.5144], ["Ga", 0.5, 0.5, 0.5144], ["Ga", 0.6667, 0.8333, 0.5144], ["Ga", 0.5, 0.0, 0.5144], ["Ga", 0.6667, 0.3333, 0.5144], ["Ga", 0.8333, 0.6667, 0.5144], ["Ga", 0.8333, 0.1667, 0.5144], ["N", 0.1667, 0.6667, 0.5], ["N", 0.3333, 1.0, 0.5], ["N", 0.1667, 0.1667, 0.5], ["N", 0.3333, 0.5, 0.5], ["N", 0.5, 0.8333, 0.5], ["N", 0.5, 0.3333, 0.5], ["N", 0.6667, 0.6667, 0.5], ["N", 0.8333, 1.0, 0.5], ["N", 0.6667, 0.1667, 0.5], ["N", 0.8333, 0.5, 0.5], ["N", 0.0, 0.8333, 0.5], ["N", 1.0, 0.3333, 0.5], ["Ga", 0.1667, 0.6667, 0.456], ["Ga", 0.3333, 1.0, 0.456], ["Ga", 0.1667, 0.1667, 0.456], ["Ga", 0.3333, 0.5, 0.456], ["Ga", 0.5, 0.8333, 0.456], ["Ga", 0.5, 0.3333, 0.456], ["Ga", 0.6667, 0.6667, 0.456], ["Ga", 0.8333, 1.0, 0.456], ["Ga", 0.6667, 0.1667, 0.456], ["Ga", 0.8333, 0.5, 0.456], ["Ga", 0.0, 0.8333, 0.456], ["Ga", 1.0, 0.3333, 0.456], ["N", 0.0, 0.5, 0.4416], ["N", 0.1667, 0.8333, 0.4416], ["N", 0.0, 0.0, 0.4416], ["N", 0.1667, 0.3333, 0.4416], ["N", 0.3333, 0.6667, 0.4416], ["N", 0.3333, 0.1667, 0.4416], ["N", 0.5, 0.5, 0.4416], ["N", 0.6667, 0.8333, 0.4416], ["N", 0.5, 0.0, 0.4416], ["N", 0.6667, 0.3333, 0.4416], ["N", 0.8333, 0.6667, 0.4416], ["N", 0.8333, 0.1667, 0.4416], ["Ga", 0.0, 0.5, 0.3975], ["Ga", 0.1667, 0.8333, 0.3975], ["Ga", 0.0, 0.0, 0.3975], ["Ga", 0.1667, 0.3333, 0.3975], ["Ga", 0.3333, 0.6667, 0.3975], ["Ga", 0.3333, 0.1667, 0.3975], ["Ga", 0.5, 0.5, 0.3975], ["Ga", 0.6667, 0.8333, 0.3975], ["Ga", 0.5, 0.0, 0.3975], ["Ga", 0.6667, 0.3333, 0.3975], ["Ga", 0.8333, 0.6667, 0.3975], ["Ga", 0.8333, 0.1667, 0.3975], ["N", 0.1667, 0.6667, 0.3831], ["N", 0.3333, 1.0, 0.3831], ["N", 0.1667, 0.1667, 0.3831], ["N", 0.3333, 0.5, 0.3831], ["N", 0.5, 0.8333, 0.3831], ["N", 0.5, 0.3333, 0.3831], ["N", 0.6667, 0.6667, 0.3831], ["N", 0.8333, 1.0, 0.3831], ["N", 0.6667, 0.1667, 0.3831], ["N", 0.8333, 0.5, 0.3831], ["N", 0.0, 0.8333, 0.3831], ["N", 1.0, 0.3333, 0.3831], ["H", 0.3333, 1.0, 0.3602], ["H", 0.1667, 0.1667, 0.3602], ["H", 0.3333, 0.5, 0.3602], ["H", 0.5, 0.8333, 0.3602], ["H", 0.6667, 0.6667, 0.3602], ["H", 0.6667, 0.1667, 0.3602], ["H", 0.8333, 0.5, 0.3602], ["H", 0.0, 0.8333, 0.3602], ["H", 1.0, 0.3333, 0.3602], ["Ga", 0.0008, 0.5043, 0.9997], ["Ga", 0.1673, 0.8348, 0.0011], ["Ga", 0.9998, 0.0017, 0.0014], ["Ga", 0.1699, 0.3408, 0.9991], ["Ga", 0.3342, 0.6758, 0.0002], ["Ga", 0.3322, 0.1669, 0.9998], ["Ga", 0.502, 0.5035, 0.0002], ["Ga", 0.6697, 0.8365, 0.0008], ["Ga", 0.5045, 0.01, 0.9997], ["Ga", 0.6705, 0.3388, 0.0009], ["Ga", 0.8347, 0.6725, 0.0006], ["Ga", 0.8339, 0.1706, 0.9985], ["N", 0.1668, 0.6687, 0.0148], ["N", 0.3346, 0.002, 0.0146], ["N", 0.1679, 0.173, 0.0139], ["N", 0.3354, 0.5079, 0.0141], ["N", 0.5024, 0.8405, 0.0136], ["N", 0.4995, 0.3342, 0.0136], ["N", 0.6673, 0.6681, 0.0153], ["N", 0.8354, 0.0063, 0.0145], ["N", 0.6715, 0.173, 0.015], ["N", 0.8366, 0.5063, 0.0148], ["N", 0.002, 0.8357, 0.0154], ["N", 0.0014, 0.3373, 0.0137], ["Ga", 0.1664, 0.6665, 0.0585], ["Ga", 0.3338, 0.0003, 0.0583], ["Ga", 0.167, 0.168, 0.058], ["Ga", 0.3334, 0.501, 0.058], ["Ga", 0.5003, 0.8345, 0.0579], ["Ga", 0.4999, 0.3333, 0.058], ["Ga", 0.6669, 0.6666, 0.0586], ["Ga", 0.8337, 0.0015, 0.0582], ["Ga", 0.6678, 0.1674, 0.0584], ["Ga", 0.8341, 0.5011, 0.0584], ["Ga", 0.0001, 0.8331, 0.0588], ["Ga", 0.9999, 0.3335, 0.0577], ["N", 0.0, 0.5, 0.0728], ["N", 0.1667, 0.8333, 0.0728], ["N", 0.0, 0.0, 0.0728], ["N", 0.1667, 0.3333, 0.0728], ["N", 0.3333, 0.6667, 0.0728], ["N", 0.3333, 0.1667, 0.0728], ["N", 0.5, 0.5, 0.0728], ["N", 0.6667, 0.8333, 0.0728], ["N", 0.5, 0.0, 0.0728], ["N", 0.6667, 0.3333, 0.0728], ["N", 0.8333, 0.6667, 0.0728], ["N", 0.8333, 0.1667, 0.0728], ["Ga", 0.0, 0.5, 0.1169], ["Ga", 0.1667, 0.8333, 0.1169], ["Ga", 0.0, 0.0, 0.1169], ["Ga", 0.1667, 0.3333, 0.1169], ["Ga", 0.3333, 0.6667, 0.1169], ["Ga", 0.3333, 0.1667, 0.1169], ["Ga", 0.5, 0.5, 0.1169], ["Ga", 0.6667, 0.8333, 0.1169], ["Ga", 0.5, 0.0, 0.1169], ["Ga", 0.6667, 0.3333, 0.1169], ["Ga", 0.8333, 0.6667, 0.1169], ["Ga", 0.8333, 0.1667, 0.1169], ["N", 0.1667, 0.6667, 0.1313], ["N", 0.3333, 1.0, 0.1313], ["N", 0.1667, 0.1667, 0.1313], ["N", 0.3333, 0.5, 0.1313], ["N", 0.5, 0.8333, 0.1313], ["N", 0.5, 0.3333, 0.1313], ["N", 0.6667, 0.6667, 0.1313], ["N", 0.8333, 1.0, 0.1313], ["N", 0.6667, 0.1667, 0.1313], ["N", 0.8333, 0.5, 0.1313], ["N", 0.0, 0.8333, 0.1313], ["N", 1.0, 0.3333, 0.1313], ["Ga", 0.1667, 0.6667, 0.1753], ["Ga", 0.3333, 1.0, 0.1753], ["Ga", 0.1667, 0.1667, 0.1753], ["Ga", 0.3333, 0.5, 0.1753], ["Ga", 0.5, 0.8333, 0.1753], ["Ga", 0.5, 0.3333, 0.1753], ["Ga", 0.6667, 0.6667, 0.1753], ["Ga", 0.8333, 1.0, 0.1753], ["Ga", 0.6667, 0.1667, 0.1753], ["Ga", 0.8333, 0.5, 0.1753], ["Ga", 0.0, 0.8333, 0.1753], ["Ga", 1.0, 0.3333, 0.1753], ["N", 0.0, 0.5, 0.1897], ["N", 0.1667, 0.8333, 0.1897], ["N", 0.0, 0.0, 0.1897], ["N", 0.1667, 0.3333, 0.1897], ["N", 0.3333, 0.6667, 0.1897], ["N", 0.3333, 0.1667, 0.1897], ["N", 0.5, 0.5, 0.1897], ["N", 0.6667, 0.8333, 0.1897], ["N", 0.5, 0.0, 0.1897], ["N", 0.6667, 0.3333, 0.1897], ["N", 0.8333, 0.6667, 0.1897], ["N", 0.8333, 0.1667, 0.1897], ["Ga", 0.0, 0.5, 0.2337], ["Ga", 0.1667, 0.8333, 0.2337], ["Ga", 0.0, 0.0, 0.2337], ["Ga", 0.1667, 0.3333, 0.2337], ["Ga", 0.3333, 0.6667, 0.2337], ["Ga", 0.3333, 0.1667, 0.2337], ["Ga", 0.5, 0.5, 0.2337], ["Ga", 0.6667, 0.8333, 0.2337], ["Ga", 0.5, 0.0, 0.2337], ["Ga", 0.6667, 0.3333, 0.2337], ["Ga", 0.8333, 0.6667, 0.2337], ["Ga", 0.8333, 0.1667, 0.2337], ["N", 0.1667, 0.6667, 0.2481], ["N", 0.3333, 1.0, 0.2481], ["N", 0.1667, 0.1667, 0.2481], ["N", 0.3333, 0.5, 0.2481], ["N", 0.5, 0.8333, 0.2481], ["N", 0.5, 0.3333, 0.2481], ["N", 0.6667, 0.6667, 0.2481], ["N", 0.8333, 1.0, 0.2481], ["N", 0.6667, 0.1667, 0.2481], ["N", 0.8333, 0.5, 0.2481], ["N", 0.0, 0.8333, 0.2481], ["N", 1.0, 0.3333, 0.2481], ["H", 0.3333, 1.0, 0.2711], ["H", 0.1667, 0.1667, 0.2711], ["H", 0.3333, 0.5, 0.2711], ["H", 0.5, 0.8333, 0.2711], ["H", 0.6667, 0.6667, 0.2711], ["H", 0.6667, 0.1667, 0.2711], ["H", 0.8333, 0.5, 0.2711], ["H", 0.0, 0.8333, 0.2711], ["H", 1.0, 0.3333, 0.2711], ["O", 0.7762, 0.9315, 0.9015], ["O", 0.194, 0.1557, 0.8063], ["Hf", 0.0427, 0.7985, 0.8752], ["O", 0.5955, 0.5202, 0.7311], ["O", 0.8536, 0.3327, 0.7453], ["O", 0.3608, 0.7886, 0.8969], ["O", 0.5294, 0.0615, 0.9599], ["O", 0.8287, 0.3471, 0.9129], ["Ta", 0.6443, 0.1879, 0.9304], ["O", 0.9144, 0.6839, 0.8438], ["O", 0.4232, 0.4486, 0.7929], ["O", 0.1772, 0.5346, 0.9128], ["O", 0.2504, 0.5377, 0.7774], ["Ta", 0.619, 0.6589, 0.7047], ["O", 0.8271, 0.0628, 0.8484], ["O", 0.9691, 0.5671, 0.7865], ["O", 0.7462, 0.0958, 0.7215], ["O", 0.1701, 0.8277, 0.9592], ["O", 0.9484, 0.8557, 0.9062], ["O", 0.0662, 0.9896, 0.8559], ["O", 0.5596, 0.4949, 0.85], ["O", 0.0224, 0.3098, 0.781], ["O", 0.6977, 0.3588, 0.9599], ["Ta", 0.5559, 0.6149, 0.8212], ["Hf", 0.2019, 0.4642, 0.8696], ["O", 0.0662, 0.4375, 0.7141], ["O", 0.2252, 0.8838, 0.8478], ["O", 0.3832, 0.6202, 0.8437], ["O", 0.0213, 0.6502, 0.9075], ["O", 0.841, 0.9907, 0.7895], ["Ta", 0.2096, 0.7327, 0.9259], ["O", 0.5428, 0.699, 0.9114], ["O", 0.3249, 0.1059, 0.7607], ["Hf", 0.833, 0.5194, 0.9323], ["O", 0.1784, 0.282, 0.6715], ["O", 0.6986, 0.3079, 0.6749], ["O", 0.2312, 0.677, 0.7356], ["O", 0.6666, 0.789, 0.8434], ["O", 0.1522, 0.6072, 0.8542], ["Hf", 0.1192, 0.0512, 0.7633], ["O", 0.6753, 0.846, 0.6748], ["O", 0.2987, 0.1317, 0.9592], ["O", 0.8089, 0.6719, 0.6734], ["O", 0.8403, 0.1948, 0.9567], ["Ta", 0.7064, 0.9569, 0.8184], ["Ta", 0.2601, 0.0832, 0.8376], ["O", 0.9697, 0.0912, 0.737], ["Ta", 0.2155, 0.3603, 0.7937], ["O", 0.9945, 0.9911, 0.6735], ["O", 0.5417, 0.2554, 0.9097], ["O", 0.2277, 0.2753, 0.7567], ["O", 0.8085, 0.8114, 0.7194], ["O", 0.0295, 0.275, 0.8913], ["Hf", 0.4519, 0.3425, 0.7532], ["O", 0.5022, 0.705, 0.7283], ["O", 0.3242, 0.6914, 0.9572], ["O", 0.983, 0.4863, 0.6696], ["O", 0.5118, 0.5481, 0.6726], ["Hf", 0.0016, 0.3456, 0.9324], ["O", 0.1742, 0.3748, 0.9576], ["O", 0.0343, 0.873, 0.7846], ["O", 0.6895, 0.8306, 0.9611], ["O", 0.2904, 0.0937, 0.6661], ["O", 0.7035, 0.6342, 0.7971], ["Hf", 0.9637, 0.0616, 0.8829], ["O", 0.6735, 0.0873, 0.7927], ["Hf", 0.3652, 0.5476, 0.9353], ["O", 0.3471, 0.4367, 0.8967], ["O", 0.4847, 0.5069, 0.9593], ["Hf", 0.745, 0.7599, 0.9281], ["Hf", 0.9729, 0.7907, 0.7007], ["O", 0.1652, 0.3417, 0.8346], ["Ta", 0.2122, 0.1565, 0.6934], ["O", 0.0021, 0.5139, 0.9574], ["Hf", 0.0503, 0.4933, 0.7589], ["Hf", 0.5039, 0.3956, 0.889], ["Ta", 0.4065, 0.743, 0.7608], ["Hf", 0.4878, 0.0925, 0.7775], ["O", 0.2138, 0.9043, 0.9074], ["O", 0.5415, 0.762, 0.7916], ["O", 0.516, 0.9061, 0.8444], ["Ta", 0.1509, 0.0038, 0.9361], ["O", 0.4131, 0.0905, 0.8173], ["O", 0.3573, 0.2224, 0.8639], ["O", 0.0009, 0.9701, 0.9611], ["O", 0.1218, 0.7808, 0.6727], ["O", 0.4652, 0.9256, 0.7522], ["Hf", 0.5761, 0.8695, 0.8865], ["Ta", 0.1386, 0.623, 0.6963], ["O", 0.8691, 0.1693, 0.6715], ["O", 0.2912, 0.6599, 0.6719], ["Hf", 0.9032, 0.6884, 0.8009], ["O", 0.5864, 0.2881, 0.7659], ["O", 0.1356, 0.1245, 0.9098], ["Ta", 0.3151, 0.768, 0.8391], ["O", 0.3775, 0.2759, 0.7115], ["O", 0.83, 0.6675, 0.9589], ["O", 0.6229, 0.0519, 0.9027], ["Hf", 0.8479, 0.3091, 0.699], ["O", 0.3075, 0.7776, 0.7984], ["Hf", 0.8369, 0.0011, 0.6998], ["O", 0.9932, 0.645, 0.7211], ["O", 0.6935, 0.5529, 0.9081], ["O", 0.1244, 0.9849, 0.7198], ["Hf", 0.8432, 0.1498, 0.7624]]}, "definitions": "The barrier for holes is the channel's valence edge less the insulator's, and that for electrons is the insulator's conduction edge less the channel's. By our own rule, the glass's valence edge passes over one filled level for every 20 anions, which in oxides usually puts it 0.2 to 0.7 eV under the highest, and with nitrogen can put it further. Its conduction edge passes over up to as many empty levels that are spread over fewer than ten atoms.", "run_times": ["r²SCAN and HSE06 on the channel's crystal (4 atoms): 11 s on 16 vCPUs (Intel Xeon).", "melt, quench and vibrations of the glass with PET-MAD, 6 runs (96 atoms): 2,324 to 2,488 s each on 4 vCPUs (AMD EPYC).", "r²SCAN relaxation of the glass in the DFT code, 6 runs (96 atoms): 133 to 468 s each on 16 vCPUs (AMD EPYC, Intel Xeon).", "levels of the glass in the DFT code, once with HSE06 and twice with dielectric-dependent PBE0, 6 runs (96 atoms): 323 to 641 s each on 16 vCPUs (AMD EPYC, Intel Xeon).", "melt and quench of the insulator on the channel with PET-MAD, 10 runs (273 atoms): 571 to 1,569 s each on 16 vCPUs (AMD EPYC, Intel Xeon).", "r²SCAN relaxation of the stack in the DFT code, 10 runs (363 atoms): 396 to 597 s each on 16 vCPUs (AMD EPYC, Intel Xeon)."]}